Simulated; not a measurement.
{"series": "AlN with 4 X on cation sites and 4 Si on cation sites, in a cell of 48 formula units, as a film at +2% strain", "what_changes": "the element X", "about": "These values are gathered from the members' own records, and the series may have further members that aren't given here. A pair of members is compared in the methods that have both. The methods disagree on it if two put it in opposite orders, each by more than any stated margin, and it's otherwise too close to tell if one is within that margin. Signs are counted likewise. A percentage is null where the mean size is within the margin. Agreement between methods doesn't show that they're right.", "quantities": [{"quantity": "the wurtzite phase's gap, in eV", "methods_and_checks": ["DFT, from structures that the learned potential PET-MAD proposed. Each semilocal functional has its own relaxations, and any other method is a single point on those of r²SCAN+rVV10. A film is a bulk cell, strained from its own composition's stress-free wurtzite phase. The gap counts a defect's level. The nearest checks against measurements follow. The HSE06 gap, against AlScN, AlBN, AlYN and ZnMgO films: 12% off on 13 values (mark 10%); the changes are 39% off; 7 of 8 go the right way. This missed our marks."], "members": [{"member": "Mg", "r²SCAN+rVV10": 3.84, "r²SCAN": 3.85, "PBEsol": 3.15, "LDA": 3.39, "HSE06": 4.61}, {"member": "Ca", "r²SCAN+rVV10": 3.42, "r²SCAN": 3.42, "PBEsol": 2.8, "LDA": 3.02, "HSE06": 4.2}, {"member": "Zn", "r²SCAN+rVV10": 3.55, "r²SCAN": 3.56, "PBEsol": 2.91, "LDA": 3.15, "HSE06": 4.37}], "agreement": {"margin": 0.03, "all methods": {"on_each_member's_sign": {"agree": 3, "disagree": 0}, "on_each_pair's_order": {"agree": 3, "disagree": 0}}, "r²SCAN against r²SCAN+rVV10": {"on_each_member's_sign": {"agree": 3, "disagree": 0}, "on_each_pair's_order": {"agree": 3, "disagree": 0}, "mean_difference": 0.00667, "mean_absolute_difference_as_percent_of_the_mean_size": 0.2, "mean_absolute_difference_in_changes_between_members_as_percent_of_their_mean_size": 2.4}, "PBEsol against r²SCAN+rVV10": {"on_each_member's_sign": {"agree": 3, "disagree": 0}, "on_each_pair's_order": {"agree": 3, "disagree": 0}, "mean_difference": -0.65, "mean_absolute_difference_as_percent_of_the_mean_size": 18.0, "mean_absolute_difference_in_changes_between_members_as_percent_of_their_mean_size": 16.7}, "LDA against r²SCAN+rVV10": {"on_each_member's_sign": {"agree": 3, "disagree": 0}, "on_each_pair's_order": {"agree": 3, "disagree": 0}, "mean_difference": -0.417, "mean_absolute_difference_as_percent_of_the_mean_size": 11.6, "mean_absolute_difference_in_changes_between_members_as_percent_of_their_mean_size": 11.9}, "HSE06 against r²SCAN+rVV10": {"on_each_member's_sign": {"agree": 3, "disagree": 0}, "on_each_pair's_order": {"agree": 3, "disagree": 0}, "mean_difference": 0.79, "mean_absolute_difference_as_percent_of_the_mean_size": 21.9, "mean_absolute_difference_in_changes_between_members_as_percent_of_their_mean_size": 11.9}}}, {"quantity": "the barrier to uniform reversal by the layered hexagonal structure, in meV per formula unit", "methods_and_checks": ["DFT, from structures that the learned potential PET-MAD proposed. Each semilocal functional has its own relaxations, and any other method is a single point on those of r²SCAN+rVV10. A film is a bulk cell, strained from its own composition's stress-free wurtzite phase. A barrier is its top over the starting state, so it leaves out the larger climb from any lower structure on the way. Barriers have no measured values. The nearest checks against measurements follow, for r²SCAN+rVV10. The steepest slope of a uniform reversal's energy against its polarisation, in stress-free cells, against alloy films' coercive fields: 4.0 times as large on 9 values (mark 50%). This missed our marks. In clamped AlScN it's 6 times. Films switch by nuclei and moving walls. That slope's relative changes, against those of coercive fields: the changes are 39% off; 12 of 14 go the right way. This met our marks."], "members": [{"member": "Mg", "r²SCAN+rVV10": 276.0, "r²SCAN": 284.3, "PBEsol": 242.2, "LDA": 241.5, "HSE06": 274.5}, {"member": "Ca", "r²SCAN+rVV10": 320.7, "r²SCAN": 328.4, "PBEsol": 276.7, "LDA": 277.1, "HSE06": 318.7}, {"member": "Zn", "r²SCAN+rVV10": 314.7, "r²SCAN": 321.8, "PBEsol": 278.6, "LDA": 281.7, "HSE06": 314.4}], "agreement": {"margin": 2.0, "all methods": {"on_each_member's_sign": {"agree": 3, "disagree": 0}, "on_each_pair's_order": {"agree": 2, "disagree": 1}}, "r²SCAN against r²SCAN+rVV10": {"on_each_member's_sign": {"agree": 3, "disagree": 0}, "on_each_pair's_order": {"agree": 3, "disagree": 0}, "mean_difference": 7.7, "mean_absolute_difference_as_percent_of_the_mean_size": 2.5, "mean_absolute_difference_in_changes_between_members_as_percent_of_their_mean_size": 2.7}, "PBEsol against r²SCAN+rVV10": {"on_each_member's_sign": {"agree": 3, "disagree": 0}, "on_each_pair's_order": {"agree": 2, "disagree": 0, "too_close_to_tell": 1}, "mean_difference": -38.0, "mean_absolute_difference_as_percent_of_the_mean_size": 12.5, "mean_absolute_difference_in_changes_between_members_as_percent_of_their_mean_size": 22.8}, "LDA against r²SCAN+rVV10": {"on_each_member's_sign": {"agree": 3, "disagree": 0}, "on_each_pair's_order": {"agree": 2, "disagree": 1}, "mean_difference": -37.0, "mean_absolute_difference_as_percent_of_the_mean_size": 12.2, "mean_absolute_difference_in_changes_between_members_as_percent_of_their_mean_size": 23.7}, "HSE06 against r²SCAN+rVV10": {"on_each_member's_sign": {"agree": 3, "disagree": 0}, "on_each_pair's_order": {"agree": 3, "disagree": 0}, "mean_difference": -1.27, "mean_absolute_difference_as_percent_of_the_mean_size": 0.4, "mean_absolute_difference_in_changes_between_members_as_percent_of_their_mean_size": 3.8}}}, {"quantity": "the barrier on the lowest free path found, in meV per formula unit", "methods_and_checks": ["DFT, from structures that the learned potential PET-MAD proposed. Each semilocal functional has its own relaxations, and any other method is a single point on those of r²SCAN+rVV10. A film is a bulk cell, strained from its own composition's stress-free wurtzite phase. A barrier is its top over the starting state, so it leaves out the larger climb from any lower structure on the way. On a free path the rows of atoms needn't reverse in step, so its barrier depends on the cell's size. The main method is r²SCAN+rVV10. The other methods have only the saddle that is highest in the main one. Barriers have no measured values. The nearest checks against measurements follow, for r²SCAN+rVV10. The steepest slope of a uniform reversal's energy against its polarisation, in stress-free cells, against alloy films' coercive fields: 4.0 times as large on 9 values (mark 50%). This missed our marks. In clamped AlScN it's 6 times. Films switch by nuclei and moving walls. That slope's relative changes, against those of coercive fields: the changes are 39% off; 12 of 14 go the right way. This met our marks."], "members": [{"member": "Mg", "r²SCAN+rVV10": 76.1, "r²SCAN": 73.2, "PBEsol": 74.0, "LDA": 76.7, "HSE06": 73.6}, {"member": "Ca", "r²SCAN+rVV10": 73.3, "r²SCAN": 71.0, "PBEsol": 69.5, "LDA": 71.9, "HSE06": 70.7}, {"member": "Zn", "r²SCAN+rVV10": 82.2, "r²SCAN": 78.8, "PBEsol": 79.4, "LDA": 82.8, "HSE06": 78.9}], "agreement": {"margin": 2.0, "all methods": {"on_each_member's_sign": {"agree": 3, "disagree": 0}, "on_each_pair's_order": {"agree": 3, "disagree": 0}}, "r²SCAN against r²SCAN+rVV10": {"on_each_member's_sign": {"agree": 3, "disagree": 0}, "on_each_pair's_order": {"agree": 3, "disagree": 0}, "mean_difference": -2.87, "mean_absolute_difference_as_percent_of_the_mean_size": 3.7, "mean_absolute_difference_in_changes_between_members_as_percent_of_their_mean_size": 12.4}, "PBEsol against r²SCAN+rVV10": {"on_each_member's_sign": {"agree": 3, "disagree": 0}, "on_each_pair's_order": {"agree": 3, "disagree": 0}, "mean_difference": -2.9, "mean_absolute_difference_as_percent_of_the_mean_size": 3.8, "mean_absolute_difference_in_changes_between_members_as_percent_of_their_mean_size": 19.1}, "LDA against r²SCAN+rVV10": {"on_each_member's_sign": {"agree": 3, "disagree": 0}, "on_each_pair's_order": {"agree": 3, "disagree": 0}, "mean_difference": -0.0667, "mean_absolute_difference_as_percent_of_the_mean_size": 1.1, "mean_absolute_difference_in_changes_between_members_as_percent_of_their_mean_size": 22.5}, "HSE06 against r²SCAN+rVV10": {"on_each_member's_sign": {"agree": 3, "disagree": 0}, "on_each_pair's_order": {"agree": 3, "disagree": 0}, "mean_difference": -2.8, "mean_absolute_difference_as_percent_of_the_mean_size": 3.6, "mean_absolute_difference_in_changes_between_members_as_percent_of_their_mean_size": 9.0}}}, {"quantity": "the polarisation that reverses by the layered hexagonal structure, in μC/cm²", "methods_and_checks": ["DFT, from structures that the learned potential PET-MAD proposed. Each semilocal functional has its own relaxations, and any other method is a single point on those of r²SCAN+rVV10. A film is a bulk cell, strained from its own composition's stress-free wurtzite phase. The nearest checks against measurements follow, for r²SCAN+rVV10. The polarisation, against the remanent one of AlScN, AlBN, AlYN, AlGdN, GaScN and ZnMgO films: 7% off on 15 values (mark 10%); the changes are 37% off; 6 of 6 go the right way. This met our marks."], "members": [{"member": "Mg", "r²SCAN+rVV10": 125.8, "r²SCAN": 125.8, "PBEsol": 124.3, "LDA": 126.1}, {"member": "Ca", "r²SCAN+rVV10": 123.5, "r²SCAN": 123.4, "PBEsol": 122.0, "LDA": 123.7}, {"member": "Zn", "r²SCAN+rVV10": 127.4, "r²SCAN": 127.3, "PBEsol": 126.0, "LDA": 127.9}], "agreement": {"margin": 0.3, "all methods": {"on_each_member's_sign": {"agree": 3, "disagree": 0}, "on_each_pair's_order": {"agree": 3, "disagree": 0}}, "r²SCAN against r²SCAN+rVV10": {"on_each_member's_sign": {"agree": 3, "disagree": 0}, "on_each_pair's_order": {"agree": 3, "disagree": 0}, "mean_difference": -0.0667, "mean_absolute_difference_as_percent_of_the_mean_size": 0.1, "mean_absolute_difference_in_changes_between_members_as_percent_of_their_mean_size": 2.6}, "PBEsol against r²SCAN+rVV10": {"on_each_member's_sign": {"agree": 3, "disagree": 0}, "on_each_pair's_order": {"agree": 3, "disagree": 0}, "mean_difference": -1.47, "mean_absolute_difference_as_percent_of_the_mean_size": 1.2, "mean_absolute_difference_in_changes_between_members_as_percent_of_their_mean_size": 2.6}, "LDA against r²SCAN+rVV10": {"on_each_member's_sign": {"agree": 3, "disagree": 0}, "on_each_pair's_order": {"agree": 3, "disagree": 0}, "mean_difference": 0.333, "mean_absolute_difference_as_percent_of_the_mean_size": 0.3, "mean_absolute_difference_in_changes_between_members_as_percent_of_their_mean_size": 7.7}}}]}